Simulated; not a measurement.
{"step": "2 NH2* → NH3* + NH*", "face": "Ir(111)", "about": "Part of a network of reactions for the thermal atomic layer deposition of Ir on itself. The slab was cut from the crystal at rev-vdW-DF2's lattice (a = 3.859 Å), and is 11.1 Å thick, with its lowest 67% of atoms held. In rev-vdW-DF2's tests of this slab with Cl, CO and an adatom, a finer k-mesh than the energies' moved an energy of adsorption by up to 0.02 eV (1.0%), a wider cell (where the site was the same) by 0.05 eV (2.3%), and more held layers by 0.06 eV (2.9%), where the percentages are of those energies' mean size.", "method": "Plane-wave PAW DFT in our DFT code. rev-vdW-DF2 made the structures and vibrations, from starts that learned potentials proposed, and r²SCAN+rVV10, optB88-vdW and RPBE are single points on those structures. optB88-vdW is close kin to rev-vdW-DF2, so their agreement shows little, and RPBE has no dispersion, so it binds large fragments too weakly. A star marks what is adsorbed. Each fragment is alone in its cell on a clean face, where a film that grows is crowded and rough. Energies are electronic, with no zero-point energy unless they say so. The slab is Ir96, with its lowest 64 atoms held, in a cell of 1.03 nm² by 27.5 Å, with a dipole correction. Its k-mesh is 2×2 shifted for structures and 3×3 shifted for energies, which are extrapolated from a Gaussian smearing of 0.2 eV. Each energy had a search for lower electronic states. rev-vdW-DF2's also tested for a magnet, and the other methods have spin only where it found one. Wavenumbers are with the slab held still, so by the reduced mass the stretch of a bond to one of its atoms is too low, by up to about half where that atom is much the lighter. Reactants and products are each at their lowest found, and apart, from runs that aren't among those timed here. Atoms count as bonded within 1.22 times the sum of their covalent radii plus 0.1 Å, and hollows of different stacking aren't told apart.", "search": "The learned potential PET-MAD began 18 scans and 40 guesses with the bonds half made, and refined the lowest, which it also tried at 24 other places. Another learned potential climbed from 32 copies of the lowest tops. DFT tried 1 of the lowest paths, and a lower one may exist. Moves between sites and conformers are taken to be faster than the step. One calculator jumped between all these structures, which is the likely cause of any warning on its trajectory's energy.", "known_errors": ["Against 15 barriers of small molecules on Ru, Rh, Ir and NiAl, derived from measurements (three are those of functionals that match molecular beams, one of them RPBE), the mean absolute error was 0.41 eV (46% of the mean size) in rev-vdW-DF2, 0.50 (55%) in r²SCAN+rVV10, 0.35 (39%) in optB88-vdW and 0.16 (18%) in RPBE. On average rev-vdW-DF2 put the 7 from the gas 0.56 eV (77%) too low, the 5 splittings on the surface 0.29 eV (31%) too low and the 3 recombinations 0.28 eV (22%) too high. In rev-vdW-DF2, 29 differences between them of over 0.2 eV (0.87 on average) were 58% off, and 86% had the right sign. So rev-vdW-DF2 missed our pass mark (0.2 eV and 25%, with differences under 50% off and 85% right in sign). RPBE met it. Trends between faces are barely tested. No measured case had a halogen, a precursor or a large ligand, or was on Mo or a silicide.", "A random 162 steps were searched again on PET-MAD alone, about three times as hard and from another seed. In rev-vdW-DF2 its top was over 0.1 eV lower (about 14% of a typical barrier) in 24, and that much higher in 11. Only 10 of the lower ones were converged saddles that lead to the products, and those were at most 0.5 eV lower.", "As a test of the program alone, VASP made r²SCAN+rVV10 single points on the same structures for 1099 steps of smaller fragments without spin. Its barriers differed from our DFT code's by a mean 0.004 eV (0.6% of their mean size), and by at most 0.03."], "outcome": "The top is a saddle that was converged on DFT's forces, with a negative curvature along its mode. DFT relaxations from its two sides gave the structures before and after it. Those could stop at 0.05 eV/Å, so either may be a shelf and no true minimum.", "top_above_the_reactants_eV": {"rev-vdW-DF2": 0.51, "r²SCAN+rVV10": 0.57, "optB88-vdW": 0.5, "RPBE": 0.45, "range": "0.12 eV, 24% of their mean size (0.07 eV without RPBE)"}, "reaction_energy_eV": {"rev-vdW-DF2": -0.52, "r²SCAN+rVV10": -0.5, "optB88-vdW": -0.53, "RPBE": -0.59, "range": "0.09 eV, 17% of their mean size (0.03 eV without RPBE)", "signs": "agree"}, "rates": {"about": "By transition-state theory, at kT/h over the highest in free energy of the top and the two sides, with no tunnelling, diffusion or count of equivalent paths. Where two fragments meet, a constant is per site, and is to be multiplied by both coverages. The adsorbate's atoms vibrate harmonically on a rigid slab, with imaginary modes and those under 50 cm⁻¹ raised to that, which understates the entropy of what is loosely bound.", "°C": [200, 300, 400], "forward": {"rev-vdW-DF2_zero_point_change_to_the_top_eV": -0.15, "rev-vdW-DF2_prefactor_over_the_top_at_300_°C_per_s": "1.1e+13", "log10_rate_constant_per_s": {"rev-vdW-DF2": [9.2, 9.9, 10.4], "r²SCAN+rVV10": [8.5, 9.3, 9.9], "optB88-vdW": [9.3, 10.0, 10.5], "RPBE": [9.8, 10.4, 10.9], "range": [1.3, 1.1, 1.0], "range_without_RPBE": [0.8, 0.7, 0.6]}}, "backward": {"rev-vdW-DF2_zero_point_change_to_the_top_eV": -0.14, "rev-vdW-DF2_prefactor_over_the_top_at_300_°C_per_s": "9.7e+11", "log10_rate_constant_per_s": {"rev-vdW-DF2": [2.5, 4.2, 5.4], "r²SCAN+rVV10": [2.0, 3.7, 5.0], "optB88-vdW": [2.5, 4.2, 5.4], "RPBE": [2.4, 4.1, 5.3], "range": [0.5, 0.5, 0.4], "range_without_RPBE": [0.5, 0.5, 0.4]}}}, "in_rev-vdW-DF2": {"apart": {"NH2*": "N to 2 Ir", "NH3*": "N to 1 Ir", "NH*": "N to 3 Ir"}, "along_the_path": {"before": {"eV_against_the_top_on_the_structures_mesh": -0.07, "parting_N1–H2_Å": 1.06, "forming_H2–N4_Å": 1.74, "bonded": "N to 2 Ir; N to 1 Ir"}, "top": {"eV_against_the_top_on_the_structures_mesh": 0.0, "parting_N1–H2_Å": 1.23, "forming_H2–N4_Å": 1.35, "bonded": "N to 2 Ir; N to 1 Ir"}, "after": {"eV_against_the_top_on_the_structures_mesh": -0.95, "parting_N1–H2_Å": 2.64, "forming_H2–N4_Å": 1.02, "bonded": "N to 3 Ir; N to 1 Ir"}}, "at_the_top": {"bonds_to_the_slab_Å": {"N1–Ir(s)": [2.06, 2.06], "N4–Ir(s)": [2.07]}, "own_bonds_Å": {"N1–H2": 1.23, "N1–H3": 1.03, "H2–N4": 1.35, "N4–H5": 1.02, "N4–H6": 1.02}, "bader_charge_e": -0.41, "bader_charges_e": {"N1": -0.98, "H2": 0.48, "H3": 0.37, "N4": -1.0, "H5": 0.36, "H6": 0.36}, "work_function_eV": {"clean": 5.75, "with_it": 4.97}, "d_band_centre_of_the_bonded_atoms_when_clean_eV": -2.13, "largest_move_of_a_slab_atom_Å": 0.11, "wavenumbers_cm-1": "1053i 157 211 329 437 475 538 640 815 821 822 914 1381 1479 1576 3328 3353 3445", "structure_Å": "N1 0.00 0.00 1.64; H2 0.96 -0.55 2.16; H3 -0.73 0.42 2.23; N4 2.13 -1.23 2.14; H5 2.09 -2.17 2.55; H6 2.92 -0.73 2.55; Ir(s) -0.60 -1.23 0.09; Ir(s) 0.76 1.13 0.09; Ir(s) 2.23 -1.29 0.07"}}, "run_times": ["a search for a fragment's poses with the learned potential PET-MAD (99 atoms): 102 s on 16 vCPUs (AMD EPYC).", "a search for a step's saddles with the learned potential PET-MAD (102 atoms): 1,417 s on 16 vCPUs (AMD EPYC 9755).", "rev-vdW-DF2 search for a saddle and its ends in our DFT code, with the learned potential PET-MAD choosing the steps (102 atoms): 1,043 s on 16 vCPUs (AMD EPYC 9755).", "rev-vdW-DF2 relaxation of a slab in our DFT code (96 atoms): 58 s on 16 vCPUs (AMD EPYC).", "rev-vdW-DF2 single point on a slab in our DFT code, with a search for lower electronic states, 3 runs (96 to 102 atoms): 30 to 1,141 s each on 16 vCPUs (AMD EPYC, AMD EPYC 9755).", "r²SCAN+rVV10 single point on a slab in our DFT code, with a search for lower electronic states, 2 runs (96 to 102 atoms): 206 to 886 s each on 16 vCPUs (AMD EPYC, Intel Xeon Platinum 8259CL).", "optB88-vdW single point on a slab in our DFT code, with a search for lower electronic states, 2 runs (96 to 102 atoms): 52 to 162 s each on 16 vCPUs (AMD EPYC, AMD EPYC 9755).", "RPBE single point on a slab in our DFT code, with a search for lower electronic states, 2 runs (96 to 102 atoms): 39 to 114 s each on 16 vCPUs (AMD EPYC, AMD EPYC 9755).", "searches for saddles and their ends with a learned potential, and not DFT (102 atoms): 14 s on one shared H100.", "rev-vdW-DF2 force constants of an adsorbate by finite differences in our DFT code (102 atoms): 1,826 s on 16 vCPUs (AMD EPYC 9755)."]}